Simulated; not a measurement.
{"material": "amorphous HfO₂", "defect": "W in place of Hf", "method": "These results are calculated by density functional theory, in the hybrid HSE06 unless a key names another functional. The film is modelled by 6 periodic cells, with no surface, which were chosen from 12 for a low energy and a wide gap. First the learned potential PET-MAD-S 1.6 quenched them from the melt at about 70 K/ps, with springs to keep hot anions from pairing. r²SCAN then aged each by keeping whichever of over 100 local disturbances lowered it, and r²SCAN+rVV10 relaxed it to zero stress. Plain r²SCAN then relaxed its atoms once more. Each site is a random Hf atom of a cell. The film only relaxes about the defect, and isn't melted or annealed with it, so an impurity that was there during growth may be bonded otherwise. Our plane-wave PAW DFT code relaxed each charge at fixed volume and spin, first in r²SCAN (500 eV) from distorted starts and from the neighbouring charges' structures, and then in HSE06 (450 eV) from the best of those, at Γ. Spin–orbit coupling and zero-point motion are left out. Charged cells have Kumagai and Oba's correction, and vertical levels that of Gake et al., both in our own code, with the film's dielectric constants from perturbation theory in r²SCAN, at Γ in one to three of its cells.", "known_error": "In our tests, mostly on vacancies, H and main-group guests in oxides and nitrides, a site's thermodynamic level in HSE06 moved by 0.05 eV in VASP at the same structures (root mean square), by 0.2 in a cell four times as large, and by 0.2 with 60% more starts, which moved a mean of six sites by 0.1. Most hardly moved, and a few by 1 eV or more. Those starts moved HSE06's vertical levels by 0.4 eV, and formation energies in both HSE06 and r²SCAN by 0.2, apart from two sites in Si₃N₄. Where we compared them, HSE06's gaps of such cells lay from about 1.5 eV under measured ones (SiO₂ and AlN) to about 1 over (Nb₂O₅), so whether a level near an edge is in a real film's gap isn't settled.", "check_against_measurements": "In HSE06, eleven vertical levels in amorphous oxides were 0.9 eV from measured absorption, photoemission and detrapping energies (root mean square), which misses our bar of 0.6, though an absorption also has the attraction that these leave out. The error in a change was 1.2 eV, against 2.1 for predicting none. HSE06's thermodynamic levels in two silicate glasses failed against redox potentials in melts: under 80% of pairs were in order, and changes were worse than predicting none. A melt compensates each charge and these cells don't, and the errors follow the defect's charge, by about 1 eV for each unit.", "definitions": "A level is the Fermi level at which two relaxed charges are equal in energy, whatever barrier lies between them. A vertical level keeps the atoms of its first charge, and has no attraction between electron and hole. Each method's edges are its own highest filled and lowest empty levels of the same cell with nothing added. They can be tail states, and they and the film's own traps can lie on the miscoordinated atoms that a fast quench leaves. U is the level at which a charge gains an electron less that at which it loses one. It is given only at sites where every carrier is on or beside the defect, and the spin on the W changes in both steps with no bond between anions made or broken, so its mean needn't be the difference of the mean levels. A carrier counts as spread if under about half of it lies in a sphere of 15 atoms' volume. So small a cell can't hold a shallow, hydrogen-like state. A state with no unpaired electron is spin-restricted. Each method has its own state of each charge, which is the lowest that it found, except that one with a spread carrier has to be 0.7 eV lower to count, and one with a carrier trapped elsewhere 0.5 eV. Charges that weren't tried can be lower, as the film itself can trap further carriers. A bond is any contact within 0.45 Å of the covalent radii's sum that no third atom bridges at over 80°. Formation energies have the Fermi level at the method's own valence edge, and exchange atoms with bcc W and hcp Hf. They leave out what the glass itself gained, where undoing the defect shows a gain. If the W held all the change, its formal valence would be the charge plus 4. An atom's spin or share is that in its Voronoi cell.", "charges_tried": ["+2", "+1", "0", "−1"], "site": "5 of 6", "place_angstrom": [8.52, 8.48, 0.38], "bonds_of_the_Hf_that_was_there_in_r2scan": "O at 2.09, O at 2.10, O at 2.11, O at 2.12, O at 2.14, O at 2.16, O at 2.22 Å", "the_host_cells_atoms_by_number_of_bonds_in_r2scan": {"Hf": {"5": 1, "6": 17, "7": 16, "8": 1, "9": 1}, "O": {"2": 2, "3": 48, "4": 22}}, "structure_before_relaxing_made_from_the_r2scan_host": {"lattice_angstrom": [[11.121, 0.202, -0.323], [0.203, 11.042, -0.149], [-0.323, -0.149, 10.817]], "positions_angstrom": {"Hf1": [4.98, 5.27, 3.17], "Hf2": [10.66, 5.91, 9.07], "Hf3": [10.78, 9.32, 4.62], "Hf4": [8.72, 0.39, 9.89], "Hf5": [2.32, 7.56, 9.04], "Hf6": [1.1, 0.61, 3.82], "Hf7": [5.89, 2.84, 9.09], "Hf8": [9.4, 3.11, 7.99], "Hf9": [2.0, 3.44, 8.98], "Hf10": [10.93, 4.09, 4.29], "Hf11": [3.6, 10.79, 1.56], "Hf12": [7.27, 9.58, 3.83], "Hf13": [7.41, 6.51, 8.43], "Hf14": [3.95, 2.83, 0.96], "Hf15": [3.06, 3.45, 5.33], "Hf16": [5.07, 8.08, 0.46], "Hf17": [4.77, 7.04, 6.09], "Hf18": [9.9, 5.91, 1.85], "Hf19": [1.32, 6.04, 6.31], "Hf20": [1.15, 1.34, 0.29], "Hf21": [9.69, 2.65, 1.61], "Hf22": [2.74, 8.35, 3.7], "Hf23": [10.43, 8.99, 8.41], "Hf24": [6.66, 0.23, 1.15], "Hf25": [2.11, 5.66, 0.87], "Hf26": [8.87, 1.4, 5.24], "Hf27": [3.83, 10.67, 5.91], "Hf28": [0.79, 0.04, 7.75], "Hf29": [7.2, 9.42, 6.94], "Hf30": [5.41, 1.33, 4.02], "Hf31": [6.93, 5.32, 0.62], "Hf32": [4.43, 10.72, 9.2], "Hf33": [6.43, 3.91, 5.71], "Hf34": [0.59, 8.79, 1.26], "Hf35": [8.18, 6.65, 5.09], "O36": [8.67, 4.35, 1.07], "O37": [10.14, 7.97, 1.64], "O38": [5.57, 1.1, 10.1], "O39": [9.6, 5.77, 3.84], "O40": [1.12, 7.64, 5.08], "O41": [0.56, 7.69, 10.29], "O42": [5.56, 6.47, 1.66], "O43": [5.19, 10.17, 0.38], "O44": [9.01, 8.42, 4.2], "O45": [1.25, 2.38, 4.8], "O46": [3.94, 3.25, 9.78], "O47": [5.96, 7.8, 7.59], "O48": [0.91, 9.47, 3.23], "O49": [6.46, 4.76, 9.46], "O50": [1.7, 5.43, 9.55], "O51": [2.92, 0.15, 7.9], "O52": [0.31, 6.98, 7.92], "O53": [10.58, -0.02, 9.11], "O54": [3.12, 10.57, 3.61], "O55": [3.07, 6.75, 7.3], "O56": [9.07, 7.45, 9.44], "O57": [3.5, 6.95, 0.02], "O58": [9.49, 2.67, 3.74], "O59": [3.82, 1.52, 5.39], "O60": [0.0, 3.83, 8.78], "O61": [4.81, 3.33, 3.99], "O62": [5.56, 10.47, 4.6], "O63": [1.73, 7.18, 2.15], "O64": [0.06, 5.55, 0.54], "O65": [4.97, 1.23, 2.02], "O66": [7.13, 9.21, 1.81], "O67": [4.55, 5.03, 5.66], "O68": [10.21, 1.58, 6.78], "O69": [8.44, 3.38, 6.28], "O70": [6.57, 8.01, 5.03], "O71": [6.51, 7.24, 10.26], "O72": [10.36, 2.31, -0.39], "O73": [5.53, 10.49, 7.42], "O74": [10.8, 5.14, 6.0], "O75": [7.87, 2.03, 8.84], "O76": [2.0, 3.34, 0.27], "O77": [7.16, 0.42, 3.14], "O78": [8.53, 7.67, 6.91], "O79": [7.39, 10.06, 10.35], "O80": [1.75, 4.89, 4.66], "O81": [3.7, 8.69, 5.56], "O82": [8.36, -1.0, 8.35], "O83": [6.99, 5.67, 6.59], "O84": [2.42, 1.56, 2.18], "O85": [3.38, 4.58, 2.01], "O86": [4.05, 6.82, 4.01], "O87": [1.18, 1.61, 9.02], "O88": [6.84, 5.29, 4.09], "O89": [5.77, 3.83, 1.31], "O90": [3.92, 8.78, 2.04], "O91": [2.39, 3.99, 7.09], "O92": [8.87, 5.04, 8.53], "O93": [8.27, 1.39, 0.86], "O94": [10.12, 9.84, -0.04], "O95": [8.08, 10.58, 5.48], "O96": [11.11, 1.24, 1.8], "O97": [1.44, 9.28, 8.47], "O98": [1.82, 10.35, 0.72], "O99": [5.49, 3.0, 7.24], "O100": [10.67, 9.74, 6.53], "O101": [1.69, 10.79, 5.66], "O102": [6.91, 2.06, 5.01], "O103": [10.45, 11.26, 4.11], "O104": [3.31, 0.96, -0.1], "O105": [8.13, 6.72, 1.45], "O106": [3.96, 8.71, 9.39], "O107": [11.02, 4.19, 2.27], "W108": [8.52, 8.48, 0.38]}}, "gap_in_hse06_ev": 5.72, "gap_in_r2scan_ev": 4.56, "levels": [{"charges": "+2/+1", "above_valence_edge_in_hse06_ev": 3.09, "below_conduction_edge_in_hse06_ev": 2.63, "above_valence_edge_in_r2scan_ev": 2.46}, {"charges": "+1/0", "above_valence_edge_in_hse06_ev": 3.67, "below_conduction_edge_in_hse06_ev": 2.05, "above_valence_edge_in_r2scan_ev": 2.96}, {"charges": "0/−1", "above_valence_edge_in_hse06_ev": 4.67, "below_conduction_edge_in_hse06_ev": 1.05, "above_valence_edge_in_r2scan_ev": 3.72}], "vertical_levels": [{"from_charge": "+2", "to_charge": "+1", "above_valence_edge_in_hse06_ev": 4.05, "below_conduction_edge_in_hse06_ev": 1.67}, {"from_charge": "+1", "to_charge": "+2", "above_valence_edge_in_hse06_ev": 2.13, "below_conduction_edge_in_hse06_ev": 3.59}, {"from_charge": "+1", "to_charge": "0", "above_valence_edge_in_hse06_ev": 4.72, "below_conduction_edge_in_hse06_ev": 1.0}, {"from_charge": "0", "to_charge": "+1", "above_valence_edge_in_hse06_ev": 2.59, "below_conduction_edge_in_hse06_ev": 3.13}, {"from_charge": "−1", "to_charge": "0", "above_valence_edge_in_hse06_ev": 2.94, "below_conduction_edge_in_hse06_ev": 2.78}], "u_by_charge_in_hse06_ev": {"+1": 0.58, "0": 1.0}, "states_in_hse06": [{"charge": "+2", "unpaired_electrons": 0, "lowest_of_the_charges_tried_at_fermi_levels": "below 3.09 eV", "formation_energy_in_r2scan_ev": 0.66, "correction_included_in_hse06_ev": 0.15, "bonds_of_the_added_W": "O at 1.86, O at 1.91, O at 1.95, O at 1.96, O at 2.01, O at 2.05, O at 2.14 Å", "unpaired_electrons_tried_in_either_method": [0], "starts": {"HSE06": 1, "r²SCAN": 8}, "largest_force_ev_per_angstrom": 0.03, "relaxed_positions_of_atoms_that_moved_over_0.15_angstrom": {"Hf1": [4.98, 5.34, 3.31], "Hf14": [3.83, 2.76, 0.88], "Hf24": [6.49, 0.73, 0.96], "Hf31": [6.92, 4.97, 0.6], "O36": [8.55, 4.23, 1.46], "O37": [9.9, 7.96, 1.55], "O38": [5.61, 0.92, 9.76], "O42": [5.73, 6.23, 1.57], "O46": [3.86, 3.13, 9.67], "O58": [9.65, 2.66, 3.81], "O65": [4.8, 1.29, 2.07], "O66": [7.36, 8.63, 1.83], "O71": [6.59, 7.76, 10.12], "O73": [5.43, 10.33, 7.34], "O74": [10.75, 5.24, 5.89], "O77": [6.96, 0.23, 2.89], "O79": [7.48, 10.1, 10.73], "O83": [7.2, 5.61, 6.59], "O84": [2.32, 1.5, 2.06], "O85": [3.61, 4.56, 1.89], "O89": [6.0, 3.12, 0.68], "O94": [10.03, 9.69, -0.1], "O96": [11.06, 1.07, 1.78], "O102": [7.03, 2.12, 4.76], "O105": [8.33, 6.47, 0.55]}}, {"charge": "+1", "unpaired_electrons": 1, "carriers": "on or beside the defect", "lowest_of_the_charges_tried_at_fermi_levels": "above 3.09 eV and below 3.67 eV", "formation_energy_in_r2scan_ev": 3.12, "correction_included_in_hse06_ev": -0.01, "bonds_of_the_added_W": "O at 1.96, O at 1.98, O at 1.99, O at 2.03, O at 2.04, O at 2.04, O at 2.19 Å", "atoms_with_most_spin": [{"atom": "W108", "spin": 0.74}], "unpaired_electrons_tried_in_either_method": [1], "starts": {"HSE06": 1, "r²SCAN": 10}, "largest_force_ev_per_angstrom": 0.045, "relaxed_positions_of_atoms_that_moved_over_0.15_angstrom": {"Hf1": [4.98, 5.33, 3.31], "Hf14": [3.84, 2.76, 0.88], "Hf24": [6.51, 0.73, 0.97], "Hf31": [6.94, 4.99, 0.61], "O36": [8.56, 4.25, 1.5], "O37": [9.93, 7.97, 1.62], "O38": [5.6, 0.94, 9.78], "O42": [5.73, 6.21, 1.59], "O46": [3.87, 3.14, 9.67], "O58": [9.67, 2.65, 3.82], "O65": [4.8, 1.29, 2.08], "O66": [7.17, 8.61, 1.84], "O71": [6.57, 7.69, 10.1], "O73": [5.44, 10.34, 7.34], "O77": [6.97, 0.25, 2.91], "O79": [7.5, 10.15, 10.75], "O83": [7.21, 5.6, 6.59], "O84": [2.32, 1.5, 2.07], "O85": [3.6, 4.56, 1.9], "O89": [6.0, 3.15, 0.7], "O94": [10.04, 9.69, -0.13], "O96": [11.05, 1.08, 1.78], "O102": [7.03, 2.14, 4.76], "O105": [8.36, 6.47, 0.55]}}, {"charge": "0", "unpaired_electrons": 2, "carriers": "on or beside the defect", "lowest_of_the_charges_tried_at_fermi_levels": "above 3.67 eV and below 4.67 eV", "formation_energy_in_r2scan_ev": 6.08, "bonds_of_the_added_W": "O at 2.02, O at 2.04, O at 2.08, O at 2.09, O at 2.13, O at 2.16, O at 2.18 Å", "atoms_with_most_spin": [{"atom": "W108", "spin": 1.48}], "unpaired_electrons_tried_in_either_method": [0, 2], "starts": {"HSE06": 1, "r²SCAN": 13}, "largest_force_ev_per_angstrom": 0.035, "relaxed_positions_of_atoms_that_moved_over_0.15_angstrom": {"O46": [3.88, 3.12, 9.65], "O85": [3.54, 4.57, 1.91], "O89": [5.9, 3.6, 0.75]}}, {"charge": "−1", "unpaired_electrons": 1, "carriers": "on or beside the defect", "lowest_of_the_charges_tried_at_fermi_levels": "above 4.67 eV", "formation_energy_in_r2scan_ev": 9.8, "correction_included_in_hse06_ev": 0.17, "bonds_of_the_added_W": "O at 2.00, O at 2.02, O at 2.04, O at 2.04, O at 2.10, O at 2.48 Å", "atoms_with_most_spin": [{"atom": "W108", "spin": 0.73}], "other_minima": [{"uncorrected_energy_over_this_in_hse06_ev": 0.4, "unpaired_electrons": 3, "carriers": "some trapped elsewhere in the film"}], "unpaired_electrons_tried_in_either_method": [1, 3], "starts": {"HSE06": 3, "r²SCAN": 13}, "largest_force_ev_per_angstrom": 0.017, "relaxed_positions_of_atoms_that_moved_over_0.15_angstrom": {"Hf7": [5.93, 2.89, 9.28], "Hf12": [7.35, 9.54, 3.68], "Hf23": [10.34, 8.88, 8.24], "Hf33": [6.5, 3.91, 5.85], "O46": [3.88, 3.13, 9.66], "O53": [10.49, -0.21, 9.14], "O56": [9.2, 7.4, 9.29], "O66": [6.61, 9.0, 1.84], "O79": [7.37, 9.92, 10.49], "O83": [7.18, 5.66, 6.6], "O85": [3.52, 4.58, 1.92], "O89": [5.9, 3.66, 0.76], "O94": [9.99, 9.9, 0.3], "O99": [5.62, 3.05, 7.38], "O105": [8.1, 6.82, 1.64], "W108": [8.47, 8.68, 0.92]}}]}